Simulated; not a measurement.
{"formula": "TlCu(SeO4)(OH)", "space_group": "P2_1/m", "property": "electronic permittivity and Born charges", "method": {"name": "HSE06 perturbation theory, with the ions held, on the structure from r²SCAN, in its magnetic order", "program": "dft", "known_error": "In our tests of HSE06 on 15 magnetic insulators, beside four in which it gave no value or didn't finish, the electronic permittivity was typically 6% from the measured one, and no crystal's mean error was much over 10%, except in two compounds of Eu, whose values were 20 and 51% too high, but no tested crystal was molecular or hydrogen-bonded or was made of layers or chains."}, "notes": ["The indices and the reflectance, at normal incidence, hold well below the gap and above the vibrations, and the polarisability is by Clausius and Mossotti's relation. A single permittivity is a mean over directions, and the single index and the reflectance follow from the mean electronic permittivity. The principal indices are listed lowest first, and the birefringence is their spread.", "Tensors have x along a and y in the plane of a and b, and a Born tensor is that of the atom at its site's listed position, with a row for each direction of the field. An element's sites are numbered in the structure's order.", "The structure's stability wasn't tested in HSE06.", "The values leave out spin–orbit coupling.", "The remaining notes are on the crystal's structure and ground state.", "r²SCAN can choose the wrong magnetic order, or give one to a crystal that really has none."], "caution": "The crystal's structure or ground state is in some doubt; see the notes after the results.", "structure": {"cell": {"a": 4.58, "b": 5.933, "c": 9.127, "beta": 94.81}, "sites": [["Tl", "2e", 0.0925, 0.25, 0.3842], ["Cu", "2a", 0, 0, 0], ["H", "2e", 0.4003, 0.25, 0.1048], ["Se", "2e", 0.4874, 0.25, 0.7709], ["O", "2e", 0.1878, 0.25, 0.1014], ["O", "2e", 0.6632, 0.25, 0.6226], ["O", "2e", 0.7332, 0.25, 0.9231], ["O", "4f", 0.2934, 0.0198, 0.7859]], "relaxed_in": "r²SCAN", "starting_structure": "a measured one from the Crystallography Open Database"}, "values": {"electronic_permittivity": 3.45, "refractive_index": 1.86, "principal_refractive_indices": [1.805, 1.877, 1.887], "birefringence": 0.082, "reflectance_below_the_gap": 0.09, "electronic_polarisability_Å3_per_formula_unit": 13.3, "electronic_permittivity_tensor": [[3.28, 0, 0.07], [0, 3.56, 0], [0.07, 0, 3.5]], "born_charges_e": [{"site": "Tl", "mean": 1.82, "tensor": [[1.58, 0, 0.24], [0, 1.76, 0], [0.05, 0, 2.13]]}, {"site": "Cu", "mean": 2.12, "tensor": [[2.0, -0.42, -0.13], [0.16, 2.4, -0.13], [0.39, -0.17, 1.95]]}, {"site": "H", "mean": 0.48, "tensor": [[0.58, 0, -0.07], [0, 0.43, 0], [0.01, 0, 0.42]]}, {"site": "Se", "mean": 3.56, "tensor": [[3.58, 0, 0.15], [0, 3.44, 0], [0.14, 0, 3.66]]}, {"site": "O1", "mean": -1.48, "tensor": [[-1.11, 0, 0.1], [0, -1.47, 0], [-0.16, 0, -1.85]]}, {"site": "O2", "mean": -1.56, "tensor": [[-1.48, 0, 0.3], [0, -1.38, 0], [0.45, 0, -1.81]]}, {"site": "O3", "mean": -1.73, "tensor": [[-1.84, 0, -0.76], [0, -1.42, 0], [-0.87, 0, -1.93]]}, {"site": "O4", "mean": -1.61, "tensor": [[-1.65, -0.56, 0.08], [-0.63, -1.88, 0.01], [-0.01, -0.07, -1.28]]}]}, "ground_state": {"method": "r²SCAN", "program": "dft", "energy_above_hull_meV_per_atom": 0, "magnetic_order": "antiferromagnetic"}, "notes_on_the_results": {"notes": ["Light that passes straight through the layers has indices of 1.811 and 1.887, which differ by 0.076.", "The remaining notes are on the crystal's structure and ground state.", "Without a U, the gap in r²SCAN of a compound with moments on an open d shell can be several times too narrow."]}, "run_times": {"this_property": ["HSE06 single point (36 atoms, 12 k-points, spin-polarised): 40 s on 16 vCPUs (Intel Xeon).", "HSE06 DFPT permittivity and Born charges with their ground state (36 atoms, 12 k-points, further k-points of its own for the field's response, spin-polarised): 7.2 min on 32 vCPUs (AMD EPYC).", "Together these used 4.0 vCPU-hours."]}}